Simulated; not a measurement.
{"formula": "KClO4", "space_group": "Pnma", "property": "Seebeck coefficient against doping and temperature", "of": {"carriers": "electrons"}, "method": {"name": "Boltzmann equation at a constant relaxation time, on r²SCAN's bands with spin–orbit coupling", "program": "The DFT code and BoltzTraP2 26.3.1", "known_error": "In our only tests with gaps over 1 eV in r²SCAN, on three oxides and TiCoSb, whose gaps reach 2.2 eV, it fell short of all 14 measured coefficients, typically by a third. Our checks add no k-points between the lines that a note describes, so a value can occasionally be off by several times what they show, above all where many bands cross near an edge, as in a supercell."}, "notes": ["Each mass is that of one parabolic band with as many electrons and the same conductivity or Seebeck coefficient.", "The values without an axis are for grains of all orientations side by side.", "While one sign of carrier conducts, the coefficient depends on how the relaxation time changes with energy, and not on its length. The second set of values has scattering in proportion to the density of states, which in doped crystals missed measurements by more, nearly always falling short, and sometimes had the wrong sign.", "The highest power factor is sought among the dopings of 10¹⁷ to 10²¹ per cm³ that give the coefficient the carriers' own sign, and leave the Fermi level within 0.5 eV of the gap.", "Doping only moves the Fermi level in the static crystal's bands, which is crude at 10²¹ per cm³. Phonon drag and polarons are left out, and whether the crystal can be so doped or so heated isn't calculated.", "The remaining notes are on the crystal's structure and ground state.", "The gap in r²SCAN is typically 20 to 30% too narrow, by our tests."], "caution": "Some of these results are doubtful; see the notes after them.", "structure": {"cell": {"a": 8.788, "b": 5.636, "c": 7.238}, "sites": [["K", "4c", 0.1807, 0.25, 0.1593], ["Cl", "4c", 0.0701, 0.25, 0.6874], ["O", "4c", 0.1951, 0.25, 0.5571], ["O", "4c", 0.4264, 0.25, 0.9084], ["O", "8d", 0.0809, 0.0406, 0.8041]], "relaxed_in": "r²SCAN", "starting_structure": "a measured one from the Crystallography Open Database"}, "values": {"net_doping_per_cm3": [1e+18, 1e+19, 1e+20, 1e+21], "seebeck_coefficient_microvolt_per_K": {"300 K": [-428, -236, -81, null], "600 K": [-519, -322, -143, null], "900 K": [-572, -375, -188, null]}, "seebeck_coefficient_with_scattering_by_density_of_states_microvolt_per_K": {"300 K": [-383, -194, -53, null], "600 K": [-470, -275, -103, null], "900 K": [-521, -324, -140, null]}, "seebeck_coefficient_by_axis_microvolt_per_K": {"a": {"300 K": [-428, -235, -81, null], "600 K": [-518, -322, -142, null], "900 K": [-572, -374, -187, null]}, "b": {"300 K": [-428, -236, -81, null], "600 K": [-519, -323, -143, null], "900 K": [-573, -376, -188, null]}, "c": {"300 K": [-428, -236, -81, null], "600 K": [-519, -322, -143, null], "900 K": [-572, -375, -187, null]}}, "conductivity_over_relaxation_time_1e18_per_ohm_m_s": {"300 K": [0.046, 0.46, 4.4, null], "600 K": [0.044, 0.44, 4.3, null], "900 K": [0.043, 0.43, 4.2, null]}, "conductivity_over_relaxation_time_by_axis_1e18_per_ohm_m_s": {"a": {"300 K": [0.044, 0.43, 4.2, null], "600 K": [0.042, 0.42, 4.0, null], "900 K": [0.04, 0.4, 3.9, null]}, "b": {"300 K": [0.048, 0.48, 4.6, null], "600 K": [0.046, 0.46, 4.5, null], "900 K": [0.045, 0.45, 4.3, null]}, "c": {"300 K": [0.046, 0.46, 4.4, null], "600 K": [0.045, 0.45, 4.3, null], "900 K": [0.043, 0.43, 4.2, null]}}, "fermi_level_above_the_conduction_band_bottom_eV": {"300 K": [-0.06, 0.0, 0.12, null], "600 K": [-0.18, -0.06, 0.1, null], "900 K": [-0.32, -0.14, 0.07, null]}, "conductivity_mass_in_electron_masses": {"300 K": [0.61, 0.62, 0.64, null], "600 K": [0.64, 0.64, 0.66, null], "900 K": [0.66, 0.66, 0.68, null]}, "seebeck_mass_in_electron_masses": {"300 K": [0.6, 0.6, 0.61, null], "600 K": [0.61, 0.61, 0.61, null], "900 K": [0.61, 0.61, 0.62, null]}, "highest_power_factor_over_relaxation_time_1e10_W_per_m_K2_s": {"300 K": 3.2, "600 K": 8.8, "900 K": 16}, "doping_at_that_power_factor_per_cm3": {"300 K": 4e+19, "600 K": 1e+20, "900 K": 2e+20}, "seebeck_coefficient_at_that_power_factor_microvolt_per_K": {"300 K": -134, "600 K": -138, "900 K": -139}, "gap_of_these_bands_eV": 6.75}, "ground_state": {"method": "r²SCAN", "program": "dft", "energy_above_hull_meV_per_atom": 28, "magnetic_order": "none"}, "notes_on_the_results": {"notes": ["The bands have a gap of 6.75 eV, against a gap of 6.76 eV without spin–orbit coupling.", "Within 0.3 eV of their bottom, the conduction bands have minima at Γ (one valley).", "The sums count the calculated bands' states within 1.2 eV of the band edges, with BoltzTraP2's limit on the Fermi function's argument (fd._FD_XMAX) set to 60. For the second set, our script finds the mean squared velocity at each energy in bins of 0.005 meV, on up to eight randomly shifted k-meshes.", "BoltzTraP2 interpolated the bands from 241 k-points that symmetry leaves distinct, and misses further points near the edges by about 2 meV. The crystal's lattice planes lie up to 8.8 Å apart, so each k-point near a band edge was put on a line of 12 across the zone, at right angles to those planes. As a check, the sums were repeated with lines of half as many, and with a Fourier series that is smoother from one line to the next, each time with other random shifts. That changes the given tables of Seebeck coefficients and conductivities by 5% or less, with a coefficient's size taken as at least 86 μV/K and at most 500.", "A null Seebeck coefficient at one doping is where the Fermi level would lie over 0.5 eV beyond the gap, which wasn't calculated.", "The remaining notes are on the crystal's structure and ground state.", "Only estimates put some other structures of this formula higher, so one may still be lower. They rest partly on a stored DFT result in the DFT code's r²SCAN+rVV10, shifted by a fit to the scale of the DFT code's r²SCAN, and partly on structures that a learned potential relaxed, and DFT didn't."]}, "run_times": {"this_property": ["r²SCAN+SOC single point with band energies, 3 runs (24 atoms, 24 k-points): from 23 s (bands at 30 k-points) to 41 s (bands at 65 k-points) on 16 vCPUs (AMD EPYC), summing to 88 s.", "r²SCAN+SOC single point with band energies (24 atoms, 24 k-points, bands at 171 k-points): 2.8 min on 16 vCPUs (Intel Xeon).", "BoltzTraP2, band interpolation and Boltzmann transport, 3 runs (24 atoms, 16 bands): from 30 s (241 irreducible k-points) to 36 s (153 irreducible k-points) on 4 vCPUs (AMD EPYC), summing to 1.7 min.", "BoltzTraP2, band interpolation and search for valleys (24 atoms, 16 bands, 76 irreducible k-points): 2 s on 4 vCPUs (AMD EPYC).", "Together these used 75 vCPU-minutes."]}}